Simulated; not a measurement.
{"formula": "NaSrAs", "space_group": "P-62m", "property": "band gap under pressure", "method": {"name": "r²SCAN+rVV10, from cells of slightly less and more volume with the shape and atoms relaxed, at 0 K", "program": "dft", "known_error": "In our tests of r²SCAN on nine mostly stiff crystals without moments, the gap's dE/d ln V was on average 1.0 eV from the measured one and its dE/dP 7 meV per GPa, though a soft crystal's error per GPa can be many times that."}, "notes": ["The remaining notes are on the crystal's structure and ground state.", "The gap in r²SCAN+rVV10 is typically 20 to 30% too narrow, by our tests."], "values": {"gap_slope_with_pressure_meV_per_GPa": 95.0, "gap_slope_with_log_volume_eV": -3.67, "least_direct_gap_slope_with_log_volume_eV": -3.67, "hydrostatic_bulk_modulus_GPa": 38.6}, "structure": {"cell": {"a": 7.79, "c": 4.57}, "sites": [["Na", "3f", 0.2416, 0, 0], ["Sr", "3g", 0.5842, 0, 0.5], ["As", "1b", 0, 0, 0.5], ["As", "2c", "1/3", "2/3", 0]], "relaxed_in": "r²SCAN+rVV10", "starting_structure": "a measured one from the Crystallography Open Database"}, "ground_state": {"method": "r²SCAN+rVV10", "program": "dft", "energy_above_hull_meV_per_atom": 0, "band_gap_eV": 1.47, "magnetic_order": "none"}, "notes_on_the_results": {"notes": ["With 2% less and more volume (steps of 0.02 in ln V), and the shape and atoms relaxed, the pressure changes by +0.80 and −0.74 GPa, which is a bulk modulus of 38.6 GPa. Each 1% of volume changes a by 0.36% and c by 0.28%.", "The r²SCAN+rVV10 gap changes by +70 meV when squeezed and by −77 meV when stretched, so dE/d ln V is −3.67 eV and dE/dP is 95.0 meV per GPa.", "The gap stays direct, so the least direct gap has nearly the same slope."]}, "run_times": {"this_property": ["r²SCAN+rVV10 relaxation in a fixed cell (9 atoms, 200 k-points, 1 step): 3 s on one H100 GPU.", "r²SCAN+rVV10 relaxation in a fixed cell, 2 runs (9 atoms, 200 k-points): 26 s (3 steps) and 67 s (2 steps) on 4 vCPUs.", "r²SCAN+rVV10 relaxation in a fixed cell, 2 runs (9 atoms, 200 k-points, 1 step): 6 to 9 s each on 16 vCPUs (AMD EPYC).", "r²SCAN+rVV10 single point with band energies, 3 runs (9 atoms, 45 k-points, bands at 32 k-points): 13 to 23 s each on 4 vCPUs (AMD EPYC), summing to 58 s.", "Together these used 14 vCPU-minutes and 3 s of an H100."]}}